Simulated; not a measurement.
{"formula": "Ba2ScAg3Bi4", "space_group": "P-4m2", "property": "magnetic moments under pressure", "method": {"name": "r²SCAN+rVV10, from cells of slightly less and more volume with the shape and atoms relaxed, at 0 K", "program": "dft", "known_error": "In our tests of r²SCAN on three strongly magnetic metals, the net moment's fall with pressure was within 12% of the measured one in two of them, but three times too small in YFe₂, and in 29 crystals whose d ln m/d ln V was 1 or more, another meta-GGA found no magnetic order in half, and typically differed by a factor of two in the rest."}, "notes": ["The values leave out spin–orbit coupling."], "caution": "The crystal's structure or ground state is in some doubt; see the notes after the results.", "structure": {"cell": {"a": 4.963, "c": 12.024}, "sites": [["Ba", "2g", 0, 0.5, 0.2682], ["Sc", "1a", 0, 0, 0], ["Ag", "1b", 0.5, 0.5, 0], ["Ag", "2g", 0, 0.5, 0.6291], ["Bi", "1c", 0.5, 0.5, 0.5], ["Bi", "1d", 0, 0, 0.5], ["Bi", "2g", 0, 0.5, 0.8648]], "relaxed_in": "r²SCAN+rVV10", "starting_structure": "a calculated one from the Alexandria database"}, "values": {"log_moment_slope_with_log_volume": -2.42, "hydrostatic_bulk_modulus_GPa": 48.7}, "ground_state": {"method": "r²SCAN+rVV10", "program": "dft", "energy_above_hull_meV_per_atom": 85, "magnetic_order": "ferromagnetic", "kind_of_order_is_decided_in_this_method": false}, "notes_on_the_results": {"notes": ["With 2% less and more volume (steps of 0.02 in ln V), and the shape and atoms relaxed, in the same magnetic order, the pressure changes by +1.02 and −0.93 GPa, which is a bulk modulus of 48.7 GPa. Each 1% of volume changes a by 0.38% and c by 0.24%.", "The integral of the spin density's size, which is 0.06 μB per atom, changes by +4.79% when squeezed and by −4.90% when stretched, so d ln m/d ln V is −2.42. The net moment changes by +0.029 and −0.028 μB per formula unit.", "The remaining notes are on the crystal's structure and ground state.", "The magnetic order is undecided, since the lowest states are too close to rank with confidence. DFT often gives a metal weak moments that the real one lacks, so this one's may not be real."]}, "run_times": {"this_property": ["r²SCAN+rVV10 relaxation in a fixed cell, 5 runs (10 atoms, 294 k-points, spin-polarised): from 31 s to 77 s (both of those: 3 steps) on 16 vCPUs, summing to 4.2 min."]}}